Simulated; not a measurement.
{"formula": "Rb2TiSi3O9", "space_group": "P6_3/m", "property": "refractive index and optical absorption", "method": {"name": "r²SCAN by independent particles, moved to HSE06's gap, without excitons, local fields, phonons or spin–orbit coupling", "program": "dft", "known_error": "In our tests on 54 crystals with direct gaps over 1.2 eV, it missed the refractive index measured below the gap by 3% on average, while Abbe numbers were about a quarter too high, and absorption near the edge was often only half the measured."}, "notes": ["The onsets share the error of HSE06's gap. In our tests on 35 oxides of early transition metals to which it gave over 4 eV, HSE06's gap was always wider than the measured one, mostly an edge of absorption, by 1.0 eV on average.", "The remaining notes are on the crystal's structure and ground state.", "In a wide-gap oxide of Ti, V, Nb, Ta, Mo or W, the gap in r²SCAN is typically 0 to 15% below the measured edge of absorption, by our tests."], "structure": {"cell": {"a": 6.905, "c": 9.99}, "sites": [["Rb", "4f", "1/3", "2/3", 0.0586], ["Ti", "2b", 0, 0, 0], ["Si", "6h", 0.3783, 0.1371, 0.25], ["O", "6h", 0.4962, 0.4117, 0.25], ["O", "12i", 0.0344, 0.788, 0.613]], "relaxed_in": "r²SCAN", "starting_structure": "a measured one from the Crystallography Open Database"}, "values": {"refractive_index_at_long_wavelengths": 1.71, "electronic_permittivity": 2.91, "refractive_index_at_589_nm": 1.73, "refractive_index_at_589_nm_by_polarisation": {"across c": 1.72, "along c": 1.77}, "birefringence_at_long_wavelengths": 0.045, "birefringence_at_589_nm": 0.05, "abbe_number": 39, "onset_of_direct_absorption_at_1_per_μm_eV": 5.18, "onset_above_band_gap_eV": 0.08, "onset_of_direct_absorption_at_10_per_μm_eV": 5.38, "direct_absorption_at_589_nm_per_μm": 0, "efficiency_of_an_ideal_solar_cell_0.5_μm_thick_by_direct_absorption_percent": 0.0}, "ground_state": {"method": "r²SCAN", "program": "dft", "energy_above_hull_meV_per_atom": 0, "magnetic_order": "none"}, "notes_on_the_results": {"notes": ["Every transition is moved up by 1.33 eV, which makes the least direct gap 5.10 eV, as in HSE06. That is also its band gap.", "The transition across r²SCAN's least direct gap, at M, is forbidden or nearly so: its Kane energy 2|p|²/m is under 0.01 eV. The first transition at that point whose mean Kane energy is 1 eV or more lies 0.55 eV higher.", "The polarisations' onsets lie close together: their spread, from where one reaches 1 per μm to where all do, is 0.04 eV.", "Up to 12 eV, the mean ε₂, smoothed, has peaks of 2.6 at 6.1 eV, 2.1 at 8.6 eV and 3.2 at 11.5 eV."]}, "run_times": {"this_property": ["HSE06 single point with band energies (30 atoms, 18 k-points, bands at 2 k-points): 25 s on 16 vCPUs (AMD EPYC).", "r²SCAN single point with independent-particle optics, 2 runs (30 atoms, 48 k-points): 25 s (1 k-point for the optics, 62 empty bands) and 14 min (99 empty bands) on 4 vCPUs (AMD EPYC).", "Together these used 64 vCPU-minutes."]}}